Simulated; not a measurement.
{"formula": "SrCa3Te4", "space_group": "Cmmm", "property": "point defect", "of": {"defect": "interstitial Ca"}, "method": {"name": "r²SCAN+rVV10 supercell at one k-point, searched from several starting structures in PBEsol, corrected for its size, and set against HSE06's band edges", "program": "VASP 6.6.1, with our DFT code for the band edges and the permittivity, and pydefect 0.10.1 for the correction"}, "notes": ["Charges from +2 to 0 were calculated, in a supercell of 48 atoms whose images lie 12.0 Å apart. There, at one mean-value k-point, away from Γ, VASP relaxed six defect structures with PBEsol, and then, with r²SCAN+rVV10, the best at each charge that the defect held. A relaxation stops, often at its first step in the second functional, once it is predicted to gain under 4 meV more in the first or 8 meV in the second, and that gain is counted. One that runs out of steps may have up to 50 meV left. The size correction (after Kumagai and Oba) uses a static permittivity of 11.2.", "Only its likeliest places were calculated, so a lower one may have been missed. Only the nearest neighbours are listed, so longer bonds may be left out.", "The remaining notes are on the crystal's structure and ground state.", "The gap in r²SCAN+rVV10 is typically 20 to 30% too narrow, by our tests.", "With spin–orbit coupling a gap in r²SCAN+rVV10 is usually too narrow, so it needn't be nearer the real one than the gap without."], "caution": "Some of these results are doubtful; see the notes after them.", "structure": {"cell": {"a": 9.095, "b": 12.858, "c": 4.545}, "sites": [["Sr", "2a", 0, 0, 0], ["Ca", "2b", 0.5, 0, 0], ["Ca", "4f", 0.25, 0.25, 0.5], ["Te", "4h", 0.2586, 0, 0.5], ["Te", "4i", 0, 0.2543, 0]], "relaxed_in": "r²SCAN+rVV10", "starting_structure": "a calculated one from the Alexandria database"}, "values": {"host_band_gap_eV": 2.31, "stable_charges": [2, 1, 0], "further_charges_may_be_stable": true, "transition_levels": [{"charges": "+2/+1", "above_valence_band_eV": 2.14, "below_conduction_band_eV": 0.17, "kind": "shallow donor"}, {"charges": "+1/0", "above_valence_band_eV": 2.27, "below_conduction_band_eV": 0.04, "kind": "shallow donor"}], "formation_energy_with_fermi_level_at_valence_band_top_eV": {"+2": -0.84, "+1": 1.3, "0": 3.57}, "formation_energy_with_fermi_level_in_mid_gap_eV": 1.47, "growth_for_these_energies": {"favours_the_defect": "most", "chemical_potentials_from_elements_at_0_K_eV": {"Ca": 0.0}, "in_equilibrium_with": ["the phases into which the crystal would decompose, in its place", "elemental Ca"]}, "opposite_growth": {"chemical_potentials_from_elements_at_0_K_eV": {"Ca": -3.85}, "in_equilibrium_with": ["the phases into which the crystal would decompose, in its place", "elemental Te", "solid CaTe from the Materials Project"], "adds_to_formation_energy_eV": 3.85}}, "ground_state": {"method": "r²SCAN+rVV10", "program": "our DFT code", "energy_above_hull_meV_per_atom": 9, "magnetic_order": "none"}, "notes_on_the_results": {"notes": ["Aligned by the mean electrostatic potential, HSE06's valence-band top lies 0.24 eV below r²SCAN+rVV10's, and its conduction-band bottom 0.16 eV above r²SCAN+rVV10's, whose gap is 1.91 eV with the supercell's settings. These values leave out spin–orbit coupling, which narrows the ground state's gap by 0.27 eV. Unless it is said below, a deep level stays put while those edges move, so its depth changes by that edge's shift.", "The level (+2/+1) is shallow: no deeper state of its electron was found by a search that began in PBEsol, and a hydrogen-like model with a calculated band mass of 0.39 free-electron masses binds it by roughly 0.17 eV. The level (+1/0) is shallow: no deeper state of its electron was found by a search that began in PBEsol, and a hydrogen-like model with a calculated band mass of 0.39 free-electron masses binds it by roughly 0.042 eV.", "At a charge of +2, it has 4 Te at 2.84 Å and 4 Ca at 3.25 to 3.28 Å.", "These energies put the crystal 9 meV per atom above its competing phases of other formulas, which is within the functional's error, so it is taken as level with them, which narrows the chemical potentials' range or fixes them.", "No run was made at a negative charge, since the search stops where PBEsol shows no level of the defect's own for more electrons, so such a state isn't ruled out.", "With the Fermi level less than 0.42 eV above the valence-band top its energy is below zero, so it would form until it had pushed the Fermi level back."], "on_the_method": {"known_error": "This sort of defect wasn't checked systematically, but donors' levels deeper than 0.1 eV were 0.4 eV from measured ones on average, and anion vacancies' 0.6 eV; formation energies were 0.5 eV off for Schottky and Frenkel pairs, nearly all in halides, and a like calculation of neutral oxygen vacancies was 0.8 eV off."}}, "run_times": {"this_property": ["Our DFT code, r²SCAN single point, 2 runs (8 atoms): 9 s (32 k-points) and 18 s (128 k-points) on 4 vCPUs (AMD EPYC).", "Our DFT code, r²SCAN single point with band energies, 2 runs (8 atoms, 32 k-points): 10 s (bands at 15 k-points) and 16 s (bands at 63 k-points) on 4 vCPUs (AMD EPYC).", "Our DFT code, HSE06 single point with band energies (8 atoms, 45 k-points, bands at 1 k-point): 47 s on 16 vCPUs (Intel Xeon).", "Our DFT code, r²SCAN single point with band energies (8 atoms, 105 k-points, bands at 4 k-points): 10 s on 4 vCPUs (Intel Xeon).", "Our DFT code, r²SCAN DFPT Γ-point phonons, permittivity and Born charges with their ground state (8 atoms, 54 k-points, further k-points of its own for the field's response): 1.9 min on 16 vCPUs (Intel Xeon).", "pydefect, finite-size charge corrections, 5 runs: 2 s each on 4 vCPUs (Intel Xeon), summing to 10 s.", "Its runs, timed or not, include those on the perfect crystal, and any on an element, but not those behind its hull of competing phases."]}}